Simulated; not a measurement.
{"formula": "SrLa2TiN4", "space_group": "Cmcm", "property": "lattice thermal conductivity", "of": {"temperature_K": 300}, "method": {"name": "harmonic phonons by finite displacements in r²SCAN", "program": "Our DFT code for the forces and phonopy 4.13 for the interpolation, with our own scripts for the force constants and sums", "known_error": "In our tests of r²SCAN, 11 of 136 crystals with a measured structure had an imaginary mode, and in 7 crystals whose lowest mode was at 20i to 73i cm⁻¹, VASP's lay within 9 cm⁻¹ of it."}, "notes": ["The remaining notes are on the crystal's structure and ground state.", "The gap in r²SCAN is typically 20 to 30% too narrow, by our tests."], "caution": "Some of these results are doubtful; see the notes after them.", "values": {"conductivity_W_per_m_K": null}, "structure": {"cell": {"a": 3.636, "b": 12.44, "c": 12.525}, "sites": [["Sr", "4c", 0, 0.1075, 0.25], ["La", "8f", 0, 0.3706, 0.0387], ["Ti", "4c", 0, 0.8288, 0.25], ["N", "4a", 0, 0, 0], ["N", "4c", 0, 0.4049, 0.25], ["N", "8f", 0, 0.2612, 0.6305]], "relaxed_in": "r²SCAN", "starting_structure": "a calculated one from the Alexandria database"}, "ground_state": {"method": "r²SCAN", "program": "our DFT code", "energy_above_hull_meV_per_atom": 99, "magnetic_order": "none"}, "notes_on_the_results": {"notes": ["No conductivity was calculated, since the Boltzmann equation needs every phonon to be real.", "There are imaginary modes at 6 of the 6 wavevectors that were calculated. The lowest calculated mode is 100i cm⁻¹ at Γ. It has 66% of its kinetic energy on N and 31% on Sr, and moves the atoms mostly along c. N moves furthest. So the crystal would distort at 0 K, unless zero-point motion prevents it. Heat can make such a structure stable, which harmonic phonons can't show."]}, "run_times": {"this_property": ["Our DFT code, r²SCAN single point (16 atoms, 96 k-points): 23 s on 4 vCPUs (AMD EPYC).", "Our DFT code, r²SCAN single point, 70 runs: from 9 s (16 atoms, 96 k-points) to 53 s (32 atoms, 48 k-points) on 16 vCPUs, summing to 27 min.", "Our DFT code, r²SCAN DFPT permittivity and Born charges with their ground state (16 atoms, 80 k-points, further k-points of its own for the field's response): 29 s on 16 vCPUs (AMD EPYC).", "phonopy, phonon spectrum and thermal properties from given force constants (16 atoms): 4 s on 4 vCPUs (AMD EPYC).", "phonopy, phonon density of states from given force constants (16 atoms): 2 s on 4 vCPUs (AMD EPYC).", "Together these used 7.4 vCPU-hours."]}}